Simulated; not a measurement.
{"formula": "Zr3SnO8", "space_group": "P-43m", "property": "core-level binding energy in X-ray photoemission", "of": {"line": "O 1s"}, "method": {"name": "HSE06 without the valence electrons' spin–orbit coupling, with a core electron taken out of one atom in a supercell of 48 atoms, and the valence electrons relaxed (ΔSCF)", "program": "dft", "known_error": "In our tests without moments, this calculation in HSE06 missed 25 measured lines of B to Ti by 0.45 eV on average, mostly on the low side."}, "notes": ["The hole leaves the supercell charged. The DFT code adds 0.51 eV for its periodic images, with the electrons' permittivity of 5.0 that it gives in r²SCAN.", "Counted from the valence band's top, an energy tells as much of that top as of the atom's charge, and a spectrum that is counted from the Fermi level would lie higher.", "The sites of O are numbered as the structure lists them, and a value without a site is the mean over its atoms.", "The energies are the calculation's own, with no measured line to set their scale. In the supercell, the DFT code's search for a lower state of the electrons was off. Satellites, vibrations and surfaces are left out.", "The remaining notes are on the crystal's structure and ground state.", "The gap in r²SCAN is typically 20 to 30% too narrow, by our tests."], "values": {"binding_energy_from_the_valence_band_top_eV": 526.32, "binding_energy_from_the_valence_band_top_by_site_eV": {"O1": 526.53, "O2": 526.12}, "counted_from": "the valence band's top"}, "structure": {"cell": {"a": 5.128}, "sites": [["Zr", "3c", 0, 0.5, 0.5], ["Sn", "1a", 0, 0, 0], ["O", "4e", 0.2219, 0.2219, 0.2219], ["O", "4e", 0.711, 0.711, 0.711]], "relaxed_in": "r²SCAN", "starting_structure": "a calculated one from the Alexandria database"}, "ground_state": {"method": "r²SCAN", "program": "dft", "energy_above_hull_meV_per_atom": 48, "magnetic_order": "none"}, "notes_on_the_results": {"notes": ["The same calculation in plain r²SCAN gives a mean of 527.70 eV. Part of that difference is the core's own, and alike in all of the element's crystals."]}, "run_times": {"this_property": ["HSE06 single point (12 atoms, 32 k-points): 11 s on 16 vCPUs (Intel Xeon).", "r²SCAN DFPT permittivity and Born charges with their ground state (12 atoms, 5×5×5 k-mesh, further k-points of its own for the field's response): 9 s on 4 vCPUs (AMD EPYC 9R45).", "pydefect, image-charge correction: 2 s on 4 vCPUs (Intel Xeon).", "HSE06 ΔSCF core-level binding energy from a ground state and a spin-polarised core-hole run, 2 runs (48 atoms, 2×2×2 k-mesh): 5.2 to 7.3 min each on 16 vCPUs (Intel Xeon).", "r²SCAN single point (12 atoms, 32 k-points): 6 s on 4 vCPUs (Intel Xeon).", "r²SCAN ΔSCF core-level binding energy from a ground state and a spin-polarised core-hole run, 2 runs (48 atoms, 2×2×2 k-mesh): 32 to 38 s each on 16 vCPUs (Intel Xeon).", "Together these used 3.7 vCPU-hours."]}}